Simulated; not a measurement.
{"material": "amorphous Ge₂₁Te₇₉", "nominal_atomic_percent": {"Ge": 21.0, "Te": 79.0}, "how_its_cells_were_made": "A learned potential (a NEP) cooled 6 melts of about 100 atoms (starting temperature 1200 K) at 0.7 K/ps, under 0.3 GPa, and another, PET-MAD, annealed them. VASP, in r²SCAN+rVV10 without spin, then relaxed each glass's atoms and volume at 0 K. The melts were cooled under a load, which was chosen to bring six trial glasses near their measured densities. So fast a quench leaves more disorder than a real glass has, and the composition may really crystallise or unmix.", "cell": "Number 1 of 6. One cell's values scatter about the glass's.", "atoms_in_the_cell": {"Ge": 21, "Te": 79}, "structure": {"method": "A learned potential's quench, last relaxed in r²SCAN+rVV10 by our DFT code.", "cubic_cell_side_angstrom": 15.215, "positions_angstrom": {"Ge": [[11.61, 5.43, 1.55], [8.23, 9.06, 14.68], [3.85, 5.68, 5.62], [12.81, 1.48, 3.5], [2.68, 8.04, 2.68], [1.72, 9.71, 8.16], [0.05, 0.71, 13.42], [14.36, 1.32, 7.16], [9.81, 12.28, 13.96], [6.84, 14.2, 12.08], [0.8, 0.4, 1.53], [14.01, 14.31, 10.46], [4.52, 0.21, 1.53], [0.36, 4.72, 12.86], [14.6, 10.83, 10.2], [3.19, 2.77, 14.45], [10.59, 0.55, 13.17], [10.55, 14.96, 6.63], [15.02, 11.56, 1.57], [14.37, 6.92, 9.93], [3.86, 12.28, 9.79]], "Te": [[0.11, 3.74, 6.68], [9.8, 7.31, 5.92], [6.49, 13.08, 14.42], [13.61, 5.25, 3.17], [14.05, 13.97, 1.22], [13.15, 4.81, 8.83], [12.79, 10.25, 1.01], [12.97, 4.52, 13.02], [9.77, 7.03, 2.46], [5.71, 9.48, 13.97], [9.39, 10.8, 1.07], [7.91, 3.36, 2.06], [9.37, 14.45, 11.26], [1.5, 4.8, 0.08], [10.57, 2.96, 1.46], [11.91, 1.53, 7.98], [1.61, 1.3, 3.85], [5.93, 6.83, 4.54], [0.58, 12.0, 7.83], [10.98, 8.38, 8.26], [5.99, 9.76, 2.03], [6.91, 0.59, 5.48], [0.33, 12.84, 12.09], [3.63, 12.68, 7.18], [6.43, 12.44, 10.23], [3.8, 2.63, 2.15], [9.95, 9.83, 4.74], [1.37, 2.55, 11.9], [6.33, 12.18, 6.26], [9.12, 10.33, 9.07], [12.94, 1.1, 11.89], [4.73, 13.77, 3.53], [7.03, 12.37, 2.42], [8.07, 6.92, 11.9], [1.34, 6.56, 11.31], [10.44, 0.25, 4.07], [2.85, 13.99, 11.53], [12.81, 8.51, 11.22], [14.67, 2.32, 0.31], [5.08, 4.58, 13.62], [7.31, 3.33, 4.76], [2.59, 14.51, 15.18], [9.73, 9.04, 12.57], [3.43, 6.74, 14.32], [4.15, 3.1, 6.1], [2.83, 9.95, 10.58], [6.8, 0.4, 0.33], [4.82, 6.75, 1.88], [10.4, 14.51, 0.18], [10.55, 5.49, 9.91], [12.49, 11.38, 13.63], [5.76, 4.77, 10.3], [5.78, 8.35, 11.2], [5.57, 1.28, 12.25], [8.17, 6.56, 0.28], [3.68, 9.15, 6.51], [12.74, 9.94, 4.33], [6.74, 9.8, 7.62], [11.09, 12.36, 6.61], [6.8, 5.87, 7.9], [1.56, 10.72, 15.01], [12.35, 3.66, 5.07], [15.13, 7.89, 7.66], [8.32, 0.41, 7.81], [3.35, 10.53, 3.22], [12.34, 12.36, 10.02], [9.27, 4.47, 7.58], [9.38, 2.96, 10.58], [0.67, 0.35, 9.01], [0.87, 8.25, 0.72], [14.47, 15.03, 5.04], [11.82, 12.68, 3.91], [3.78, 6.8, 8.01], [12.43, 6.69, 14.58], [0.54, 11.12, 4.02], [2.39, 3.16, 8.24], [9.59, 2.96, 13.33], [5.39, 2.05, 9.59], [1.63, 6.31, 4.35]]}}, "density": {"method": "The volume that VASP's r²SCAN+rVV10 gave after the learned potential's quench.", "known_error": "It was about 4% under the measured density in 32 chalcogenide glasses and films.", "g_per_cm3": 5.47}, "thermal_conductivity": {"method": "Calculated by the harmonic theory of Allen and Feldman, in r²SCAN+rVV10 without spin, by our plane-wave PAW DFT code. That relaxed the cell's atoms again at its volume, to 0.003 eV/Å, and found its force constants by perturbation theory, at 300 eV and Γ. They were interpolated to 4×4×4 wavevectors. The long-ranged forces of the Born charges are left out in this cell, where the filled and empty levels at that k-point, which may be a defect's, lie within 0.5 eV, and the levels there are smeared by 0.05 eV. A mode's diffusivity sums its couplings to the others by the heat flux, and we gave that sum's delta function a Gaussian's standard deviation of 0.27 meV, which is four spacings of the lower half of the modes. The modes have Bose–Einstein statistics, and the structure is frozen at every temperature. Anharmonicity, the long free paths of sound waves, any electrons' heat and a film's interfaces are left out.", "known_error": "It usually reads low, and it failed its check on changes. For about 35 chalcogenide glasses and films at room temperature, it gave a median of about 0.75 of the measured value, and 0.6 to 1.15 for eight in ten. Most bulk selenides read about 0.7, as did Ge₂Sb₂Te₅, the best-measured film, while one laboratory's films and two Te-rich glasses mostly read high. It followed the changes among bulk Ge–Ga–Se glasses, but among like tellurides it did worse than assuming none. Other temperatures are unchecked, and many such glasses soften or crystallise below 600 K.", "cautions": ["Some of these results are doubtful; see the notes after them."], "at_300_k_w_per_m_k": 0.131, "along_x_y_and_z_at_300_k_w_per_m_k": [0.138, 0.128, 0.126], "by_temperature_w_per_m_k": {"100 K": 0.124, "150 K": 0.128, "200 K": 0.13, "250 K": 0.13, "300 K": 0.131, "400 K": 0.131, "500 K": 0.131, "600 K": 0.131}, "notes_on_the_results": {"cautions": ["In this cell, some interpolated modes away from Γ are imaginary, and are left out.", "It had an imaginary mode of 3.5 cm⁻¹ at Γ, and was pushed along that and relaxed again."]}}, "run_times": ["r²SCAN+rVV10 relaxation, perturbation theory and Allen–Feldman sums in our DFT code (100 atoms): 8,602 s on 16 vCPUs (AMD EPYC)."]}